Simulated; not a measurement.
{"formula": "Sc4ZrIn", "space_group": "Pmmm", "property": "electric field gradients and quadrupole couplings", "method": {"name": "r²SCAN", "program": "dft", "known_error": "In our tests on 74 crystals, none a known magnet or with a U, 83 quadrupole couplings lay typically 10% from the measured ones, but small ones can be far off, and in four salts with nearly degenerate d orbitals Fe's Mössbauer splittings were mostly 1.6 to 3 times too large."}, "notes": ["The gradients are for atoms at rest. Vzz is the tensor's principal value of largest size. A coupling is the size of eQVzz/h, for the isotope's tabulated quadrupole moment Q (Stone, IAEA, INDC(NDS)-0833, 2021). A site's number counts its element's sites in the structure's order.", "Spin–orbit coupling is left out, which can move the gradients at and beside In. In our tests it moved some heavy elements' by next to nothing, and Bi's in Bi₂Se₃ by over half.", "The gradients are those of the magnetic state, whose order, uneven filling of the orbitals or slight distortion can give a site a gradient or an asymmetry that the structure's symmetry forbids. Where it makes a site's atoms differ, the largest is given. An NQR line leaves out the hyperfine field of that order, which would split it."], "caution": "Some of these results are doubtful; see the notes after them.", "values": {"sites": {"Sc1": {"Vzz_1e21_V_per_m2": 0.54, "asymmetry": 0.78, "isotope": "45Sc", "quadrupole_coupling_size_MHz": 2.86, "highest_NQR_line_MHz": 0.573}, "Sc2": {"Vzz_1e21_V_per_m2": 1.01, "asymmetry": 0.77, "isotope": "45Sc", "quadrupole_coupling_size_MHz": 5.36, "highest_NQR_line_MHz": 1.08}, "Zr": {"Vzz_1e21_V_per_m2": 1.39, "asymmetry": 0.42, "isotope": "91Zr", "quadrupole_coupling_size_MHz": 5.9, "highest_NQR_line_MHz": 1.71}, "In": {"Vzz_1e21_V_per_m2": 17.1, "asymmetry": 0.31, "Vzz_axis": "along a (towards a neighbouring In)", "isotope": "115In", "quadrupole_coupling_size_MHz": 320, "highest_NQR_line_MHz": 52.9}}}, "structure": {"cell": {"a": 3.296, "b": 4.446, "c": 9.68}, "sites": [["Sc", "2q", 0, 0, 0.3383], ["Sc", "2t", 0.5, 0.5, 0.1624], ["Zr", "1a", 0, 0, 0], ["In", "1h", 0.5, 0.5, 0.5]], "relaxed_in": "r²SCAN", "starting_structure": "a calculated one from the Alexandria database"}, "ground_state": {"method": "r²SCAN", "program": "dft", "energy_above_hull_meV_per_atom": 90, "magnetic_order": "ferrimagnetic"}, "notes_on_the_results": {"notes": ["By Löwdin's projections, In's p orbital along the axis of Vzz holds 0.73 electrons, and the two across it 1.06 each on average. These counts move charge from anions to cations, so they compare only between sites with like neighbours, and to about 0.03 electron. In our tests such counts followed large changes of a gradient, but not always those of about 10%.", "At Sc1, Sc2 and Zr, a coarser mesh of k-points may change the gradient by up to a quarter, or by 0.04 × 10²¹ V/m² where it is small.", "The remaining notes are on the crystal's structure and ground state.", "DFT often gives a metal weak moments that the real one lacks, so this one's may not be real."]}, "run_times": {"this_property": ["r²SCAN single point with electric field gradients, 2 runs (6 atoms, spin-polarised): 41 s (1,320 k-points) and 82 s (2,652 k-points) on 16 vCPUs (AMD EPYC).", "r²SCAN single point (6 atoms, 648 k-points, spin-polarised): 1.8 min on 4 vCPUs (AMD EPYC).", "Together these used 40 vCPU-minutes."]}}